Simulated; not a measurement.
{"formula": "La4InSbS9", "space_group": "P4_12_12", "property": "relaxed structure and ground state", "method": {"name": "revPBE+D3", "program": "dft", "in_general": "The crystal is relaxed with density functional theory in a plane-wave PAW code, using revPBE+D3, with spin. That is revPBE, a GGA functional, with the D3(BJ) correction for dispersion forces. DFT starts from a learned potential's guess (PET-MAD or PET-OMat) where that lies near the starting structure, and from the starting structure too where the guess goes far. A few collinear magnetic orders are tried wherever a moment survives, and the relaxation keeps the starting symmetry unless such an order lowers it. All this is at 0 K, for perfectly ordered crystals, without zero-point energy, spin–orbit coupling or a Hubbard U."}, "values": {"volume_Å3_per_atom": 23.98, "density_g_per_cm3": 4.99, "formation_energy_eV_per_atom": -1.737, "band_gap_eV": 2.19, "least_direct_gap_eV": 2.25, "magnetic_order": "none"}, "structure": {"cell": {"a": 10.122, "c": 28.079}, "sites": [["La", "8b", 0.0036, 0.2287, 0.1996], ["La", "8b", 0.0104, 0.3523, 0.0533], ["La", "8b", 0.0553, 0.7303, 0.909], ["La", "8b", 0.0593, 0.2775, 0.9128], ["In", "8b", 0.0131, 0.7972, 0.047], ["Sb", "8b", 0.006, 0.1458, 0.6944], ["S", "4a", 0.1815, 0.1815, 0], ["S", "4a", 0.8053, 0.8053, 0], ["S", "8b", 0.0009, 0.6051, 0.1001], ["S", "8b", 0.0063, 0.4961, 0.7196], ["S", "8b", 0.0068, 0.9887, 0.1034], ["S", "8b", 0.0054, 0.1826, 0.7878], ["S", "8b", 0.0156, 0.8115, 0.8003], ["S", "8b", 0.1775, 0.7032, 0.6271], ["S", "8b", 0.1927, 0.2979, 0.1279], ["S", "8b", 0.1972, 0.7898, 0.5038]], "relaxed_in": "revPBE+D3", "starting_structure": "a measured one from the Crystallography Open Database", "before_relaxation": {"space_group": "P4_12_12", "cell": {"a": 10.273, "c": 28.312}, "sites": [["La", "8b", 0.003, 0.2319, 0.1991], ["La", "8b", 0.0104, 0.3518, 0.0524], ["La", "8b", 0.0558, 0.729, 0.9082], ["La", "8b", 0.0597, 0.2759, 0.9116], ["In", "8b", 0.0129, 0.7966, 0.0472], ["Sb", "8b", 0.0072, 0.1386, 0.6942], ["S", "4a", 0.1834, 0.1834, 0], ["S", "4a", 0.8107, 0.8107, 0], ["S", "8b", 0.002, 0.6059, 0.0987], ["S", "8b", 0.0032, 0.4964, 0.7182], ["S", "8b", 0.0053, 0.986, 0.1022], ["S", "8b", 0.0075, 0.1763, 0.7883], ["S", "8b", 0.017, 0.8143, 0.8001], ["S", "8b", 0.1757, 0.7026, 0.6264], ["S", "8b", 0.1895, 0.2988, 0.1275], ["S", "8b", 0.194, 0.7945, 0.5035]]}}, "measured": ["The calculation began from the structure of COD 4117406 (Zhao et al., Journal of the American Chemical Society, 2012, doi:10.1021/ja2109008)."], "notes_on_the_results": {"notes": ["Relaxed La₄InSbS₉: space group P4_12_12, 120 atoms in the primitive cell, 23.98 Å³ per atom, 4.99 g/cm³", "Neighbours: La1 has 9 S (6 at 2.83 to 2.92 and 3 at 3.36 to 3.63 Å). La2 has 8 S (6 at 2.82 to 2.90 and 2 at 3.50 to 3.65 Å) [1 more S at 3.94 Å]. La3 has 8 S (7 at 2.81 to 3.19 and 1 at 3.68 Å). La4 has 8 S (6 at 2.81 to 2.91 and 2 at 3.68 to 3.71 Å). In has 4 S (2 at 2.45, 1 at 2.48 and 1 at 2.50 Å) [InS₄ tetrahedron, angles 103 to 114°]. Sb has 4 S at 2.47 to 2.90 Å [SbS₄, all to one side, with angles of 77 to 160°]. S1 has 4 La (2 at 2.87 and 2 at 2.91 Å). S2 has 2 In at 2.48 Å (110° apart) and 4 La (2 at 3.52 and 2 at 3.68 Å). S3 has 1 In at 2.45 Å and 3 La (1 at 2.88, 1 at 2.89 and 1 at 2.91 Å). S4, S8 and S9 have 4 La at 2.81 to 2.88 Å. S5 has 1 In at 2.50 Å, 3 La (1 at 2.87, 1 at 2.90 and 1 at 3.63 Å) and 1 Sb at 2.90 Å. S6 has 2 Sb at 2.50 and 2.65 Å (95° apart) and 3 La (1 at 2.92, 1 at 3.50 and 1 at 3.68 Å). S7 has 1 Sb at 2.47 Å and 4 La (3 at 2.86 to 3.19 and 1 at 3.65 Å). S10 has 1 In at 2.45 Å and 4 La at 2.90 to 3.71 Å. The shortest La–Sb distance is 3.79 Å, Sb–Sb 3.81 Å and La–In 3.93 Å.", "Formation energy: −1.737 eV per atom, from double hcp La (space group P6_3/mmc), fcc In (space group Fm-3m, not its usual form), rhombohedral Sb (space group R-3m) and orthorhombic S₈ (space group Fddd).", "Magnetism: no moments survive from a start with parallel spins.", "Band gap (revPBE+D3): 2.19 eV, indirect, from Γ to a point near k = (0.38, 0, 0). At their nearest, the two edges' k-points lie 0.24 Å⁻¹ apart. The least direct gap is 2.25 eV, at a point near k = (0.08, 0.08, 0). Here k is in the reciprocal axes of the conventional cell."]}, "run_times": {"this_calculation": ["The learned potential PET-MAD, first guess at the structure, which DFT may not use (120 atoms): 14 s on 4 vCPUs (Intel Xeon).", "revPBE+D3 single point, 2 runs (120 atoms): 2.3 min (16 k-points) and 4.1 min (9 k-points, spin-polarised) on 16 vCPUs.", "revPBE+D3 relaxation (120 atoms, 9 k-points, 9 steps): 7.5 min on 16 vCPUs (Intel Xeon).", "revPBE+D3 single point with band energies, 3 runs (120 atoms, 9 k-points): from 3.7 min (bands at 10 k-points) to 5.3 min (bands at 17 k-points) on 16 vCPUs, summing to 14 min.", "s-dftd3, D3 dispersion energies at several volumes (120 atoms): 2 s on 4 vCPUs (AMD EPYC).", "Together these used 7.6 vCPU-hours."]}}